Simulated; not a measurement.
{"formula": "Sc6Mg5Zn", "space_group": "Cmmm", "property": "Bader charges", "method": {"name": "r²SCAN, with Bader's analysis of the density", "program": "our DFT code", "known_error": "In our tests on over 100 crystals, our DFT code's and VASP's mean charges of an element differed by 0.01 e in the median, and by about 0.3 e at most, in perchlorates, where our DFT code's match a calculation with all the electrons."}, "notes": ["Sites are numbered by element in the order of the structure's list, and are given only where an element's atoms differ by 0.05 e or more.", "A Bader charge is not an oxidation state: in a salt it's usually smaller, and in an alloy it also counts how the atoms share the space.", "Our own script averages the atoms' charges, and gives any maximum of the density on a bond between two like atoms of a non-metal or metalloid to those atoms.", "Electrons between the atoms, as in an electride, count as an atom's unless the density has a maximum there."], "caution": "Some of these results are doubtful; see the notes after them.", "values": {"mean_charges_e": {"Sc": 1.03, "Mg": null, "Zn": -2.45}, "charges_of_unlike_sites_e": {"Sc1": 1.09, "Sc2": 0.99}, "mean_basin_volumes_Å3": {"Sc": 17.0, "Mg": 24.4, "Zn": 35.7}, "electrons_outside_the_atoms_per_formula_unit": null}, "structure": {"cell": {"a": 5.009, "b": 15.054, "c": 7.132}, "sites": [["Sc", "4k", 0, 0, 0.2646], ["Sc", "8n", 0, 0.3405, 0.2588], ["Mg", "2b", 0.5, 0, 0], ["Mg", "4i", 0, 0.1691, 0], ["Mg", "4j", 0, 0.1731, 0.5], ["Zn", "2c", 0.5, 0, 0.5]], "relaxed_in": "r²SCAN", "starting_structure": "a calculated one from the Alexandria database"}, "ground_state": {"method": "r²SCAN", "program": "our DFT code", "energy_above_hull_meV_per_atom": 18, "magnetic_order": "ferromagnetic", "kind_of_order_is_decided_in_this_method": false}, "notes_on_the_results": {"notes": ["The density has maxima away from the nuclei, whose 1.06 electrons per formula unit belong to no atom.", "Some are so faint that a small change of the density could remove them. Mg has −0.53 e with them and about −0.74 without, so its charge is not settled.", "The basins leave out 3% of the cell, where the density is under 0.001 electrons per bohr³ or belongs to no atom.", "The remaining notes are on the crystal's structure and ground state.", "The magnetic order is undecided, since the lowest states are too close to rank with confidence. DFT often gives a metal weak moments that the real one lacks, so this one's may not be real."]}, "run_times": {"this_property": ["Our DFT code, r²SCAN single point with Bader charges (12 atoms, 320 k-points, spin-polarised): 63 s on 16 vCPUs (AMD EPYC)."]}}